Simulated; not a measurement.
{"formula": "Ba4Cu3Ge20", "space_group": "Pm-3n", "property": "sound speeds, the Debye temperature, and rough estimates of the thermal conductivity", "method": {"name": "Christoffel's equation for sound, starting from the crystal as relaxed in r²SCAN+D3", "program": "dft", "run_in": "r²SCAN+D3", "by_quantity": ["Debye temperature, longitudinal speed of sound, transverse speed of sound: r²SCAN+D3, from the elastic constants"], "in_general": "The elastic constants, from strained cells in the ground state's own method, give the speeds and the Debye temperature. Cahill's model gives the conductivity of a glass, and Slack's formula a rough one for the crystal, with no scattering calculated and the anharmonicity guessed from Poisson's ratio. In our test on 51 measured crystals, with r²SCAN's elastic constants, Slack's was typically off by a factor of 2.6, either way. The ground state's own program gives the stresses. Our own scripts fit the elastic constants to them, and apply the published formulas."}, "caution": "Some of these results are doubtful; see the notes after them.", "values": {"longitudinal_sound_speed_of_a_polycrystal_in_km/s": 4.32, "shear_sound_speed_of_a_polycrystal_in_km/s": 2.37, "Debye_mean_of_the_sound_speeds_in_km/s": 2.64, "highest_sound_speed_in_any_direction_in_km/s": 4.49, "lowest_sound_speed_in_any_direction_in_km/s": 2.09, "acoustic_impedance_of_a_polycrystal_in_MRayl": 26.3, "Debye_temperature_from_the_elastic_constants_in_K": 279, "least_lattice_thermal_conductivity_at_300_K_by_Cahill's_model_in_W/(m_K)": 0.6, "lattice_thermal_conductivity_at_300_K_by_Slack's_formula_in_W/(m_K)": null}, "structure": {"cell": {"a": 10.624}, "sites": [["Ba", "2a", 0, 0, 0], ["Ba", "6c", 0.25, 0, 0.5], ["Cu", "6d", 0.25, 0.5, 0], ["Ge", "16i", 0.1832, 0.1832, 0.1832], ["Ge", "24k", 0, 0.1197, 0.3165]], "relaxed_in": "r²SCAN+D3", "starting_structure": "a measured one from the Crystallography Open Database"}, "notes_on_the_results": {"notes": ["Sound, from the elastic constants by the DFT code's r²SCAN+D3: in a polycrystal 4.32 km/s lengthwise and 2.37 in shear, from a bulk modulus of 67.9 GPa, a shear modulus of 34.2 GPa and a density of 6.07 g/cm³. Its acoustic impedance is 26.3 MRayl.", "The three waves' speeds in km/s are 4.12, 2.59 and 2.59 along a. Over all directions they range from 2.09 to 4.49.", "Debye temperature: 279 K, from a mean speed of 2.64 km/s, which is over the single crystal's directions and weights the slowest waves most.", "Cahill's model gives 0.60 W/(m K) at 300 K for the conductivity that its lattice would have as a glass, which is roughly the least that it could have.", "In r²SCAN+D3 it is a metal, whose electrons carry and scatter heat, so Slack's estimate is left out.", "A strain moves atoms by up to 0.09 Å, so a constant may depend on the strain's size."]}, "run_times": {"this_calculation": ["r²SCAN+D3 relaxation in a fixed cell for the elastic constants, 3 runs (54 atoms, 7×7×7 k-mesh): from 3.4 min (2 steps) to 66 min (6 steps) on 16 vCPUs, summing to 1.9 h.", "r²SCAN+D3 single point for the elastic constants (54 atoms, 7×7×7 k-mesh): 2.2 min on 16 vCPUs (Intel Xeon).", "Together these used 31 vCPU-hours."]}}